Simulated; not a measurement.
{"formula": "MnFeSn4", "space_group": "I422", "property": "magnetic moments under pressure", "method": {"name": "r²SCAN, from cells of slightly less and more volume with the shape and atoms relaxed, at 0 K", "program": "dft", "known_error": "In our tests of r²SCAN on three strongly magnetic metals, the net moment's fall with pressure was within 12% of the measured one in two of them, but three times too small in YFe₂, and in 29 crystals whose d ln m/d ln V was 1 or more, another meta-GGA found no magnetic order in half, and typically differed by a factor of two in the rest."}, "notes": ["The values leave out spin–orbit coupling.", "The remaining notes are on the crystal's structure and ground state.", "r²SCAN puts the magnetic metals Cr, Fe and Co too low in energy beside many of their compounds, so one that has been made can seem unstable, most of all where that element is among its competing phases. r²SCAN puts grey tin, the reference for Sn, about 0.1 eV per atom too far below white tin, the metal (against the real difference in Mehl et al., arXiv:2010.07168). So a metal's formation energy can be about 0.1 eV too high for each Sn atom, as our fit to measured intermetallics also finds, with a wide scatter. That changes its energy above the hull only where elemental Sn is a competing phase.", "r²SCAN can give a metal moments that are too large, or that the real one lacks, and can choose the wrong order."], "caution": "The crystal's structure or ground state is in some doubt; see the notes after the results.", "values": {"log_moment_slope_with_log_volume": 1.04, "hydrostatic_bulk_modulus_GPa": 67.3}, "structure": {"cell": {"a": 6.663, "c": 5.406}, "sites": [["Mn", "2a", 0, 0, 0], ["Fe", "2b", 0, 0, 0.5], ["Sn", "8j", 0.3385, 0.8385, 0.25]], "relaxed_in": "r²SCAN", "starting_structure": "a calculated one from the Materials Project"}, "ground_state": {"method": "r²SCAN", "program": "dft", "energy_above_hull_meV_per_atom": 88, "magnetic_order": "antiferromagnetic"}, "notes_on_the_results": {"notes": ["With 2% less and more volume (steps of 0.02 in ln V), and the shape and atoms relaxed, in the same magnetic order, the pressure changes by +1.42 and −1.28 GPa, which is a bulk modulus of 67.3 GPa. Each 1% of volume changes a by 0.35% and c by 0.31%.", "The integral of the spin density's size, which is 1.16 μB per atom, changes by −2.15% when squeezed and by +2.02% when stretched, so d ln m/d ln V is 1.04.", "The remaining notes are on the crystal's structure and ground state.", "In its magnetic order, a distortion strains the crystal by up to 0.2% and shifts atoms by up to 0.01 Å, which is averaged out in the structure that is given."]}, "run_times": {"this_property": ["r²SCAN relaxation in a fixed cell, 6 runs (12 atoms, 384 k-points, spin-polarised): from 26 s (1 step) to 40 s (3 steps) on 16 vCPUs (AMD EPYC), summing to 3.4 min."]}}